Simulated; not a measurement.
{"formula": "Sr6ZnIn3", "space_group": "P2_1/m", "property": "electric field gradients and quadrupole couplings", "method": {"name": "r²SCAN", "program": "dft", "known_error": "In our tests on 74 crystals, 83 quadrupole couplings of various elements lay typically 10% from the measured ones, and within 25% four times in five, though small ones can be far off."}, "notes": ["The gradients are for atoms at rest. Vzz is the tensor's principal value of largest size. A coupling is the size of eQVzz/h, for the isotope's tabulated quadrupole moment Q (Stone, IAEA, INDC(NDS)-0833, 2021). A site's number counts its element's sites in the structure's order.", "Spin–orbit coupling is left out, which can move the gradients at and beside In. In our tests it moved some heavy elements' by next to nothing, and Bi's in Bi₂Se₃ by over half."], "caution": "Some of these results are doubtful; see the notes after them.", "values": {"sites": {"Sr1": {"Vzz_1e21_V_per_m2": 1.58, "asymmetry": 0.95, "isotope": "87Sr", "quadrupole_coupling_size_MHz": 11.6, "highest_NQR_line_MHz": 1.79}, "Sr2": {"Vzz_1e21_V_per_m2": 1.53, "asymmetry": 0.13, "isotope": "87Sr", "quadrupole_coupling_size_MHz": 11.3, "highest_NQR_line_MHz": 1.88}, "Sr3": {"Vzz_1e21_V_per_m2": 0.62, "asymmetry": 0.19, "isotope": "87Sr", "quadrupole_coupling_size_MHz": 4.57, "highest_NQR_line_MHz": 0.76}, "Sr4": {"Vzz_1e21_V_per_m2": -1.86, "asymmetry": 0.5, "isotope": "87Sr", "quadrupole_coupling_size_MHz": 13.7, "highest_NQR_line_MHz": 2.24}, "Sr5": {"Vzz_1e21_V_per_m2": -2.33, "asymmetry": 0.76, "isotope": "87Sr", "quadrupole_coupling_size_MHz": 17.2, "highest_NQR_line_MHz": 2.72}, "Sr6": {"Vzz_1e21_V_per_m2": -3.63, "asymmetry": 0.35, "isotope": "87Sr", "quadrupole_coupling_size_MHz": 26.8, "highest_NQR_line_MHz": 4.42}, "Zn": {"Vzz_1e21_V_per_m2": 3.34, "asymmetry": 0.46, "isotope": "67Zn", "quadrupole_coupling_size_MHz": 9.85, "highest_NQR_line_MHz": 2.84}, "In1": {"Vzz_1e21_V_per_m2": -4.54, "asymmetry": 0.92, "Vzz_axis": "at 74° to its shortest bond (to Sr)", "isotope": "115In", "quadrupole_coupling_size_MHz": 84.8, "highest_NQR_line_MHz": 13.1}, "In2": {"Vzz_1e21_V_per_m2": -12.2, "asymmetry": 0.51, "Vzz_axis": "along b", "isotope": "115In", "quadrupole_coupling_size_MHz": 227, "highest_NQR_line_MHz": 37.1}, "In3": {"Vzz_1e21_V_per_m2": -8.09, "asymmetry": 0.58, "Vzz_axis": "at 39° to its shortest bond (to Sr)", "isotope": "115In", "quadrupole_coupling_size_MHz": 151, "highest_NQR_line_MHz": 24.5}}}, "structure": {"cell": {"a": 10.05, "b": 5.726, "c": 13.271, "beta": 112.16}, "sites": [["Sr", "2e", 0.0191, 0.25, 0.4155], ["Sr", "2e", 0.2573, 0.25, 0.9983], ["Sr", "2e", 0.3724, 0.25, 0.3626], ["Sr", "2e", 0.375, 0.25, 0.647], ["Sr", "2e", 0.6559, 0.25, 0.1706], ["Sr", "2e", 0.8286, 0.25, 0.8397], ["Zn", "2e", 0.5446, 0.25, 0.9078], ["In", "2e", 0.0761, 0.25, 0.7217], ["In", "2e", 0.7422, 0.25, 0.5298], ["In", "2e", 0.9749, 0.25, 0.1336]], "relaxed_in": "r²SCAN", "starting_structure": "a calculated one from the Alexandria database"}, "ground_state": {"method": "r²SCAN", "program": "dft", "energy_above_hull_meV_per_atom": 47, "magnetic_order": "none"}, "notes_on_the_results": {"notes": ["By Löwdin's projections, In1's p orbital along the axis of Vzz holds 0.80 electrons, and the two across it 0.72 each on average; In2's p orbital along the axis of Vzz holds 0.97 electrons, and the two across it 0.78 each on average; In3's p orbital along the axis of Vzz holds 0.92 electrons, and the two across it 0.71 each on average. These counts move charge from anions to cations, so they compare only between sites with like neighbours, and to about 0.03 electron. In our tests such counts followed large changes of a gradient, but not always those of about 10%.", "At Sr1, Sr2, Sr3, Sr4, Sr5, Sr6 and Zn, a coarser mesh of k-points may change the gradient by up to a quarter, or by 0.04 × 10²¹ V/m² where it is small.", "Where the asymmetry is near 1, Vzz's sign and axis say little."]}, "run_times": {"this_property": ["r²SCAN single point with electric field gradients, 2 runs (20 atoms): 31 s (120 k-points) and 48 s (280 k-points) on 16 vCPUs (AMD EPYC).", "r²SCAN single point (20 atoms, 120 k-points): 34 s on 16 vCPUs (AMD EPYC).", "Together these used 30 vCPU-minutes."]}}